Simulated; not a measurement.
{"formula": "Ca2AgWO6", "space_group": "P1", "property": "spontaneous polarisation and its reversal", "method": {"name": "r²SCAN, by the Berry phase along a path from a relaxed non-polar structure, at 0 K", "program": "The DFT code, with our own scripts for that structure, the path, the branch and the barrier", "known_error": "In our tests on 22 ferroelectric phases, the polarisation at 0 K was typically 28% from the one measured at finite temperature and usually too high, by half or more in all five with barriers under 5 meV per atom. At worst it was 6.6 times the measured one in SrBi₂Ta₂O₉ and 3.5 times in Sn₂P₂S₆, or 1.9 and 2.3 times other published values, which we took up only after seeing those misses. No measurement tests the barrier or the field."}, "notes": ["The polarisation is the change from the reference, a non-polar structure halfway to the reversed crystal, on the one branch that the Berry phase follows over 10 points of a path from there to the crystal, which are interpolated and not relaxed. It is the charge that this route carries, and one that moves other atoms, or turns whole molecules, can give another size or the opposite sign.", "The components add as vectors along the cell's oblique axes, and so aren't projections.", "The reference was relaxed with its symmetry held, and is given with its own axes, origin and order of sites.", "The shifts of the crystal's sites run from the reference to the crystal, and are measured from the mean of the O atoms.", "The ideal field comes from the path's steepest slope of the energy against the polarisation, with the whole crystal turning over at once. Real crystals switch at far lower fields, by moving the walls between domains, if they don't break down first.", "Of six far references that were found, DFT was given only the nearest two.", "References were sought only in the cell of the crystal's magnetic order. An antipolar order that needs a larger cell wasn't tried, and could lie far lower, even below the crystal.", "The values leave out spin–orbit coupling.", "The remaining notes are on the crystal's structure and ground state.", "r²SCAN can choose the wrong magnetic order, or give one to a crystal that really has none."], "caution": "Some of these results are doubtful; see the notes after them.", "values": {"spontaneous_polarisation_μC_per_cm2": 56.7, "switching_barrier_upper_bound_meV_per_atom": 24.9, "polar_well_depth_upper_bound_meV_per_atom": -11.7, "ideal_switching_field_upper_bound_MV_per_cm": 13.0, "its_components_along_the_axes_μC_per_cm2": {"a": 23.6, "b": 66.7, "c": 37.1}, "quanta_between_branches_μC_per_cm2": {"a": 66.5, "b": 68.8, "c": 70.0}, "shifts_along_the_polarisation_Å": {"Ag": 0.28, "Ca1": 0.6, "Ca2": 0.65, "W": 0.18, "O1": 0.35, "O2": 0.38, "O3": -0.14, "O4": 0.06, "O5": -0.33, "O6": -0.32}, "reference_band_gap_eV": 0.64, "reference_energy_above_the_crystal_meV_per_atom": -11.7, "reference_structure": {"space_group": "C2/m", "cell": {"a": 10.111, "b": 5.471, "c": 5.364, "beta": 118.11}, "sites": [["Ag", "2a", 0, 0, 0], ["Ca", "4i", 0.2433, 0, 0.7115], ["W", "2d", 0, 0.5, 0.5], ["O", "4i", 0.3107, 0, 0.1768], ["O", "8j", 0.0775, 0.2552, 0.3412]]}}, "structure": {"cell": {"a": 5.46, "b": 5.65, "c": 5.755, "alpha": 118, "beta": 118.6, "gamma": 90.07}, "sites": [["Ag", "1a", 0, 0, 0], ["Ca", "1a", 0.2634, 0.822, 0.5456], ["Ca", "1a", 0.7697, 0.3271, 0.5391], ["W", "1a", 0.4893, 0.479, 0.9805], ["O", "1a", 0.1302, 0.196, 0.8239], ["O", "1a", 0.236, 0.6857, 0.8613], ["O", "1a", 0.3808, 0.2267, 0.556], ["O", "1a", 0.5707, 0.6442, 0.3855], ["O", "1a", 0.695, 0.2116, 0.0655], ["O", "1a", 0.8194, 0.6913, 0.0699]], "relaxed_in": "r²SCAN", "starting_structure": "a calculated one from the Materials Project"}, "ground_state": {"method": "r²SCAN", "program": "dft", "energy_above_hull_meV_per_atom": 101, "magnetic_order": "antiferromagnetic"}, "notes_on_the_results": {"notes": ["Barrier to reversal: at most 24.9 meV per atom, which is the rise out of the reference, since that lies lower. The crystal needs only 13.1 meV per atom, or less, to fall into it, over a hump at 36% of the way. The points between the two are interpolated and not relaxed, and another route could be easier.", "The path has a gap at every point that was calculated.", "The search went on to far references, which take a large shear, or a shift of over 1.2 Å for some atom or 0.56 Å as a root mean square, but any that DFT was given couldn't be relaxed, or changed too far as it relaxed.", "The reference lies below the crystal, so the crystal is at best metastable.", "The remaining notes are on the crystal's structure and ground state.", "Another structure of this formula, one from the Materials Project in space group P2_1/c, lies 24 meV per atom below the crystal.", "Without a U, the gap in r²SCAN of a compound with moments on an open d shell can be several times too narrow."]}, "run_times": {"this_property": ["r²SCAN relaxation, 5 runs (20 atoms, spin-polarised): from 23 s (75 k-points, 2 steps) to 2.8 min (90 k-points, 26 steps) on 16 vCPUs, summing to 6.7 min.", "r²SCAN single point, 3 runs (20 atoms, spin-polarised): from 42 s (168 k-points) to 57 s (160 k-points) on 16 vCPUs (Intel Xeon), summing to 2.6 min.", "r²SCAN single point with band energies, 3 runs (20 atoms, 168 k-points, spin-polarised): from 26 s (bands at 30 k-points) to 58 s (bands at 275 k-points) on 16 vCPUs (AMD EPYC), summing to 2.0 min.", "r²SCAN single point with Berry-phase polarisation, 12 runs (20 atoms, 75 k-points, spin-polarised): 12 to 30 s each on 16 vCPUs, summing to 3.6 min.", "The learned potential PET-OMat, screening of polarisation-switching paths (20 atoms, 6 paths): 69 s on 4 vCPUs (AMD EPYC).", "Together these used 4.0 vCPU-hours."]}}